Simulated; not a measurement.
{"formula": "C3H6N8Na2O4", "space_group": "P-1", "property": "effective masses", "method": {"name": "r²SCAN+rVV10 without spin–orbit coupling or phonons, as the bare bands' conductivity masses, averaged over each edge's carriers at 300 K", "program": "The DFT code and BoltzTraP2 26.3.1"}, "notes": ["A carrier's mass is the harmonic mean over directions.", "The distance to the next band is the least at one k-point, among the states within 0.1 eV of the edge.", "A density-of-states mass gives the effective density of states at 300 K, and can lie under the conductivity mass where a band isn't parabolic.", "Values are capped at 50 mₑ. A heavier mass is only rough, and the interpolation's noise can make it far too light.", "Coordinates of k are in the reciprocal axes of the conventional cell.", "The remaining notes are on the crystal's structure and ground state.", "The gap in r²SCAN+rVV10 is typically 20 to 30% too narrow, by our tests."], "caution": "Some of these results are doubtful; see the notes after them.", "structure": {"cell": {"a": 6.444, "b": 8.655, "c": 9.048, "alpha": 103.14, "beta": 91.44, "gamma": 105.41}, "sites": [["Na", "2i", 0.0792, 0.2111, 0.0638], ["Na", "2i", 0.4181, 0.2713, 0.375], ["C", "2i", 0.1864, 0.0654, 0.718], ["C", "2i", 0.2177, 0.956, 0.5754], ["C", "2i", 0.2462, 0.2445, 0.7365], ["O", "2i", 0.1085, 0.0063, 0.8226], ["O", "2i", 0.1433, 0.3868, 0.3019], ["O", "2i", 0.2607, 0.7776, 0.0335], ["O", "2i", 0.3838, 0.1242, 0.1242], ["N", "2i", 0.1894, 0.7939, 0.5629], ["N", "2i", 0.2243, 0.7341, 0.4209], ["N", "2i", 0.227, 0.3455, 0.869], ["N", "2i", 0.2698, -0.0041, 0.4435], ["N", "2i", 0.2721, 0.8546, 0.3494], ["N", "2i", 0.289, 0.4945, 0.8457], ["N", "2i", 0.3195, 0.331, 0.6335], ["N", "2i", 0.3443, 0.4869, 0.7039], ["H", "2i", 0.0128, 0.3399, 0.3483], ["H", "2i", 0.1739, 0.5069, 0.3379], ["H", "2i", 0.2663, 0.6659, 0.9757], ["H", "2i", 0.2699, 0.784, 0.1436], ["H", "2i", 0.3391, 0.0045, 0.0908], ["H", "2i", 0.5016, 0.1576, 0.0619]], "relaxed_in": "r²SCAN+rVV10", "starting_structure": "a measured one from the Crystallography Open Database"}, "values": {"electron_mass_mₑ": 12, "electron_masses_by_direction_mₑ": {"at 6° from a": 6.4, "at 17° from the normal to the ab plane": 12, "at 20° from b": 46}, "electron_density_of_states_mass_mₑ": 8.6, "effective_density_of_conduction_states_at_300_K_per_cm3": 6.3e+20, "conduction_bottom_at": "zone-boundary point k = (0.5, −0.5, 0)", "distance_to_the_next_conduction_band_eV": 0.13, "hole_mass_mₑ": 16, "hole_masses_by_direction_mₑ": {"at 10° from [011]": 7.1, "at 8° from [01−1]": 28, "at 2° from the normal to the bc plane": "over 50"}, "hole_density_of_states_mass_mₑ": 17, "effective_density_of_valence_states_at_300_K_per_cm3": 1.7e+21, "valence_top_at": "near k = (0.29, 0.38, −0.46)", "distance_to_the_next_valence_band_eV": 0.0}, "ground_state": {"method": "r²SCAN+rVV10", "program": "dft", "energy_above_hull_meV_per_atom": 222, "magnetic_order": "none"}, "notes_on_the_results": {"notes": ["Holes, whose edge lies at a point near k = (0.29, 0.38, −0.46): 7.10 mₑ at 10° from [011], 27.6 at 8° from [01−1] and 110 at 2° from the normal to the bc plane, with a harmonic mean of 16.1. Their density-of-states mass, with all bands and valleys, is 16.8 mₑ. At the edge's own wavevector, the next band lies 0.03 eV lower. Among the states within 0.1 eV of the edge, that vertical distance falls to zero.", "HSE06 puts the valence top at zone-boundary point k = (0, 0.5, −0.5), so the holes' masses may differ from these."], "on_the_method": {"known_error": "We have no test on bands as narrow as its electrons' and holes', whose masses depend strongly on the functional, and whose real carriers often hop as small polarons."}}, "run_times": {"this_property": ["r²SCAN+rVV10 single point with band energies, 5 runs (46 atoms, 24 k-points): from 11 s (bands at 1 k-point) to 43 s (bands at 320 k-points) on 16 vCPUs (AMD EPYC), summing to 2.5 min.", "BoltzTraP2, band interpolation and Boltzmann transport (46 atoms, 8 bands, 325 irreducible k-points): 3 s on 4 vCPUs (AMD EPYC).", "Together these used 40 vCPU-minutes."]}}